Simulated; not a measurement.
{"material": "amorphous Si₀.₆Zr₀.₄O₁.₄₅N₀.₃₆ on GaN", "family": "amorphous insulators on GaN and silicon carbide", "design": {"channel": "GaN", "host": "Si", "guest": "Zr", "share": 0.4, "nitrogen": 0.2}, "what": "one periodic stack of amorphous Si₀.₆Zr₀.₄O₁.₄₅N₀.₃₆ and GaN(0001), with two interfaces", "formula": "Ga120Zr16H18N136O65Si24", "method": "Quenched from the melt with the learned potential PET-MAD, and partly relaxed in r²SCAN with the channel's inner planes held. The barriers use this stack's line-up, HSE06 edges for the channel, and dielectric-dependent PBE0 edges for the vibrating glass. The channel is two mirrored halves, whose backs are capped with hydrogen and face each other across a gap.", "check_against_measurements": {"summary": "Barriers for holes were compared with 18 photoemission values from three groups, mostly of simple oxides on GaN. A change of insulator within one group's values was 0.63 eV off, against 1.03 eV for predicting no change, but among the metal oxides alone it was hardly better than predicting no change. Barriers for electrons failed the same check (1.6 eV off, no better than no change), and oxynitrides, the interface's own dipole and the other properties are unchecked.", "properties": {"barrier for holes": {"bar": "missed, with an error in a change of 0.63 eV, where 0.5 was allowed and predicting no change gives 1.03", "least_change_taken_as_resolved": "0.65 eV"}}, "failed": {"barrier for electrons": "an error in a change of 1.63 eV, against a bar of 0.50 and 1.60 for predicting no change"}}, "known_limit": "Against 12 measured cases on GaN and SiC, ten of this method's conduction edges were within about 0.8 eV, as often high as low. MgO's was about 3 eV too low, and that of an oxide of Al and Ti 1.5 eV too high. So a change in the barrier for electrons between insulators was no better than predicting none.", "caveats": ["By our own rule, a cell is partly crystallised if its cations' strongest Bragg peak is over half a perfect crystal's. Glassy ones have 0.15 to 0.4 of it, and some lie between.", "The hybrid's gaps of these glasses can miss those of real films by about 2 eV either way. Silica's is 9.9 eV against a measured 8.9 (Afanas'ev and Stesmans, 2000), and MgO's barriers on GaN are 2.3 eV for holes and 0.1 for electrons, against a measured 1.2 and 2.8 (Supardan and colleagues, 2019)."], "against_photoemission": "This very pair wasn't compared. In the check's SiO₂ on GaN, the barrier for holes is within 0.1 eV of the median of 2 series of measurements (whose values span 1.2 eV). Nitrogen moves the valence edge, and this design may miss by another amount.", "quench_ps": 13.8, "partly_crystallised": false, "strongest_bragg_peak_of_the_cations": 0.254, "barriers_ev": {"electrons": 2.126, "holes": 0.601}, "r2scan_gap_at_one_k_point_ev": 1.603, "largest_force_left_ev_angstrom": 0.039, "structure_from_learned_potential": {"lattice_angstrom": [[9.567, 5.524, 0.0], [-9.567, 5.524, 0.0], [0.0, 0.0, 46.117]], "sites_fractional": [["Ga", 0.0076, 0.5029, 0.6066], ["Ga", 0.1709, 0.8325, 0.6056], ["Ga", 0.0057, 0.0033, 0.6079], ["Ga", 0.1697, 0.3311, 0.6137], ["Ga", 0.3303, 0.661, 0.6096], ["Ga", 0.3439, 0.1625, 0.6098], ["Ga", 0.4956, 0.4894, 0.6093], ["Ga", 0.6701, 0.8276, 0.6071], ["Ga", 0.5027, 0.9954, 0.6085], ["Ga", 0.6726, 0.3311, 0.6077], ["Ga", 0.8388, 0.6668, 0.6072], ["Ga", 0.8401, 0.1708, 0.605], ["N", 0.1695, 0.6664, 0.593], ["N", 0.3387, 0.9956, 0.5928], ["N", 0.1755, 0.1675, 0.5964], ["N", 0.3331, 0.4954, 0.5958], ["N", 0.5026, 0.8278, 0.5956], ["N", 0.5068, 0.3315, 0.5943], ["N", 0.665, 0.6584, 0.5951], ["N", 0.8348, 0.9989, 0.5942], ["N", 0.6674, 0.1622, 0.5945], ["N", 0.8373, 0.4997, 0.5941], ["N", 0.005, 0.8364, 0.5938], ["N", 0.0106, 0.3363, 0.5938], ["Ga", 0.1673, 0.6667, 0.5514], ["Ga", 0.3342, 0.0001, 0.5515], ["Ga", 0.1687, 0.168, 0.5533], ["Ga", 0.3325, 0.4986, 0.5532], ["Ga", 0.4996, 0.8322, 0.5525], ["Ga", 0.5006, 0.333, 0.5522], ["Ga", 0.6655, 0.6645, 0.5522], ["Ga", 0.8336, 0.9995, 0.5516], ["Ga", 0.6657, 0.1658, 0.5518], ["Ga", 0.8338, 0.5, 0.5518], ["Ga", 0.001, 0.8343, 0.5516], ["Ga", 0.0033, 0.3347, 0.5519], ["N", 0.0, 0.5, 0.5382], ["N", 0.1667, 0.8333, 0.5382], ["N", 0.0, 0.0, 0.5382], ["N", 0.1667, 0.3333, 0.5382], ["N", 0.3333, 0.6667, 0.5382], ["N", 0.3333, 0.1667, 0.5382], ["N", 0.5, 0.5, 0.5382], ["N", 0.6667, 0.8333, 0.5382], ["N", 0.5, 0.0, 0.5382], ["N", 0.6667, 0.3333, 0.5382], ["N", 0.8333, 0.6667, 0.5382], ["N", 0.8333, 0.1667, 0.5382], ["Ga", 0.0, 0.5, 0.4958], ["Ga", 0.1667, 0.8333, 0.4958], ["Ga", 0.0, 0.0, 0.4958], ["Ga", 0.1667, 0.3333, 0.4958], ["Ga", 0.3333, 0.6667, 0.4958], ["Ga", 0.3333, 0.1667, 0.4958], ["Ga", 0.5, 0.5, 0.4958], ["Ga", 0.6667, 0.8333, 0.4958], ["Ga", 0.5, 0.0, 0.4958], ["Ga", 0.6667, 0.3333, 0.4958], ["Ga", 0.8333, 0.6667, 0.4958], ["Ga", 0.8333, 0.1667, 0.4958], ["N", 0.1667, 0.6667, 0.4819], ["N", 0.3333, 1.0, 0.4819], ["N", 0.1667, 0.1667, 0.4819], ["N", 0.3333, 0.5, 0.4819], ["N", 0.5, 0.8333, 0.4819], ["N", 0.5, 0.3333, 0.4819], ["N", 0.6667, 0.6667, 0.4819], ["N", 0.8333, 1.0, 0.4819], ["N", 0.6667, 0.1667, 0.4819], ["N", 0.8333, 0.5, 0.4819], ["N", 0.0, 0.8333, 0.4819], ["N", 1.0, 0.3333, 0.4819], ["Ga", 0.1667, 0.6667, 0.4395], ["Ga", 0.3333, 1.0, 0.4395], ["Ga", 0.1667, 0.1667, 0.4395], ["Ga", 0.3333, 0.5, 0.4395], ["Ga", 0.5, 0.8333, 0.4395], ["Ga", 0.5, 0.3333, 0.4395], ["Ga", 0.6667, 0.6667, 0.4395], ["Ga", 0.8333, 1.0, 0.4395], ["Ga", 0.6667, 0.1667, 0.4395], ["Ga", 0.8333, 0.5, 0.4395], ["Ga", 0.0, 0.8333, 0.4395], ["Ga", 1.0, 0.3333, 0.4395], ["N", 0.0, 0.5, 0.4256], ["N", 0.1667, 0.8333, 0.4256], ["N", 0.0, 0.0, 0.4256], ["N", 0.1667, 0.3333, 0.4256], ["N", 0.3333, 0.6667, 0.4256], ["N", 0.3333, 0.1667, 0.4256], ["N", 0.5, 0.5, 0.4256], ["N", 0.6667, 0.8333, 0.4256], ["N", 0.5, 0.0, 0.4256], ["N", 0.6667, 0.3333, 0.4256], ["N", 0.8333, 0.6667, 0.4256], ["N", 0.8333, 0.1667, 0.4256], ["Ga", 0.0, 0.5, 0.3831], ["Ga", 0.1667, 0.8333, 0.3831], ["Ga", 0.0, 0.0, 0.3831], ["Ga", 0.1667, 0.3333, 0.3831], ["Ga", 0.3333, 0.6667, 0.3831], ["Ga", 0.3333, 0.1667, 0.3831], ["Ga", 0.5, 0.5, 0.3831], ["Ga", 0.6667, 0.8333, 0.3831], ["Ga", 0.5, 0.0, 0.3831], ["Ga", 0.6667, 0.3333, 0.3831], ["Ga", 0.8333, 0.6667, 0.3831], ["Ga", 0.8333, 0.1667, 0.3831], ["N", 0.1667, 0.6667, 0.3693], ["N", 0.3333, 1.0, 0.3693], ["N", 0.1667, 0.1667, 0.3693], ["N", 0.3333, 0.5, 0.3693], ["N", 0.5, 0.8333, 0.3693], ["N", 0.5, 0.3333, 0.3693], ["N", 0.6667, 0.6667, 0.3693], ["N", 0.8333, 1.0, 0.3693], ["N", 0.6667, 0.1667, 0.3693], ["N", 0.8333, 0.5, 0.3693], ["N", 0.0, 0.8333, 0.3693], ["N", 1.0, 0.3333, 0.3693], ["H", 0.3333, 1.0, 0.3471], ["H", 0.1667, 0.1667, 0.3471], ["H", 0.3333, 0.5, 0.3471], ["H", 0.5, 0.8333, 0.3471], ["H", 0.6667, 0.6667, 0.3471], ["H", 0.6667, 0.1667, 0.3471], ["H", 0.8333, 0.5, 0.3471], ["H", 0.0, 0.8333, 0.3471], ["H", 1.0, 0.3333, 0.3471], ["Ga", 0.0117, 0.5065, 0.9961], ["Ga", 0.1653, 0.8383, 0.9998], ["Ga", 0.0011, 0.0039, 0.9991], ["Ga", 0.1683, 0.3327, 0.0014], ["Ga", 0.3373, 0.6719, 0.0002], ["Ga", 0.331, 0.1657, 0.0003], ["Ga", 0.5005, 0.5001, 0.0065], ["Ga", 0.67, 0.8399, 0.0023], ["Ga", 0.5016, 0.0033, 0.0032], ["Ga", 0.6673, 0.3391, 0.9972], ["Ga", 0.8394, 0.6704, 0.9975], ["Ga", 0.834, 0.1826, 0.9977], ["N", 0.1704, 0.6726, 0.0134], ["N", 0.3336, 0.0018, 0.0145], ["N", 0.1662, 0.1655, 0.0153], ["N", 0.3347, 0.5034, 0.0143], ["N", 0.5035, 0.8358, 0.0155], ["N", 0.4983, 0.3332, 0.0149], ["N", 0.6704, 0.6695, 0.0126], ["N", 0.835, 0.0107, 0.0125], ["N", 0.6657, 0.1733, 0.0141], ["N", 0.8408, 0.5043, 0.011], ["N", 0.9978, 0.8364, 0.014], ["N", 0.005, 0.3408, 0.0131], ["Ga", 0.1662, 0.667, 0.0557], ["Ga", 0.3326, 0.9999, 0.0566], ["Ga", 0.1666, 0.1659, 0.0567], ["Ga", 0.3321, 0.5003, 0.0571], ["Ga", 0.4999, 0.8332, 0.0572], ["Ga", 0.5, 0.3313, 0.057], ["Ga", 0.6692, 0.6682, 0.0568], ["Ga", 0.835, 0.0032, 0.0557], ["Ga", 0.6674, 0.1682, 0.0561], ["Ga", 0.8351, 0.5005, 0.0546], ["Ga", 1.0, 0.834, 0.056], ["Ga", 0.0001, 0.3348, 0.0556], ["N", 0.0, 0.5, 0.0702], ["N", 0.1667, 0.8333, 0.0702], ["N", 0.0, 0.0, 0.0702], ["N", 0.1667, 0.3333, 0.0702], ["N", 0.3333, 0.6667, 0.0702], ["N", 0.3333, 0.1667, 0.0702], ["N", 0.5, 0.5, 0.0702], ["N", 0.6667, 0.8333, 0.0702], ["N", 0.5, 0.0, 0.0702], ["N", 0.6667, 0.3333, 0.0702], ["N", 0.8333, 0.6667, 0.0702], ["N", 0.8333, 0.1667, 0.0702], ["Ga", 0.0, 0.5, 0.1126], ["Ga", 0.1667, 0.8333, 0.1126], ["Ga", 0.0, 0.0, 0.1126], ["Ga", 0.1667, 0.3333, 0.1126], ["Ga", 0.3333, 0.6667, 0.1126], ["Ga", 0.3333, 0.1667, 0.1126], ["Ga", 0.5, 0.5, 0.1126], ["Ga", 0.6667, 0.8333, 0.1126], ["Ga", 0.5, 0.0, 0.1126], ["Ga", 0.6667, 0.3333, 0.1126], ["Ga", 0.8333, 0.6667, 0.1126], ["Ga", 0.8333, 0.1667, 0.1126], ["N", 0.1667, 0.6667, 0.1265], ["N", 0.3333, 1.0, 0.1265], ["N", 0.1667, 0.1667, 0.1265], ["N", 0.3333, 0.5, 0.1265], ["N", 0.5, 0.8333, 0.1265], ["N", 0.5, 0.3333, 0.1265], ["N", 0.6667, 0.6667, 0.1265], ["N", 0.8333, 1.0, 0.1265], ["N", 0.6667, 0.1667, 0.1265], ["N", 0.8333, 0.5, 0.1265], ["N", 0.0, 0.8333, 0.1265], ["N", 1.0, 0.3333, 0.1265], ["Ga", 0.1667, 0.6667, 0.169], ["Ga", 0.3333, 1.0, 0.169], ["Ga", 0.1667, 0.1667, 0.169], ["Ga", 0.3333, 0.5, 0.169], ["Ga", 0.5, 0.8333, 0.169], ["Ga", 0.5, 0.3333, 0.169], ["Ga", 0.6667, 0.6667, 0.169], ["Ga", 0.8333, 1.0, 0.169], ["Ga", 0.6667, 0.1667, 0.169], ["Ga", 0.8333, 0.5, 0.169], ["Ga", 0.0, 0.8333, 0.169], ["Ga", 1.0, 0.3333, 0.169], ["N", 0.0, 0.5, 0.1828], ["N", 0.1667, 0.8333, 0.1828], ["N", 0.0, 0.0, 0.1828], ["N", 0.1667, 0.3333, 0.1828], ["N", 0.3333, 0.6667, 0.1828], ["N", 0.3333, 0.1667, 0.1828], ["N", 0.5, 0.5, 0.1828], ["N", 0.6667, 0.8333, 0.1828], ["N", 0.5, 0.0, 0.1828], ["N", 0.6667, 0.3333, 0.1828], ["N", 0.8333, 0.6667, 0.1828], ["N", 0.8333, 0.1667, 0.1828], ["Ga", 0.0, 0.5, 0.2253], ["Ga", 0.1667, 0.8333, 0.2253], ["Ga", 0.0, 0.0, 0.2253], ["Ga", 0.1667, 0.3333, 0.2253], ["Ga", 0.3333, 0.6667, 0.2253], ["Ga", 0.3333, 0.1667, 0.2253], ["Ga", 0.5, 0.5, 0.2253], ["Ga", 0.6667, 0.8333, 0.2253], ["Ga", 0.5, 0.0, 0.2253], ["Ga", 0.6667, 0.3333, 0.2253], ["Ga", 0.8333, 0.6667, 0.2253], ["Ga", 0.8333, 0.1667, 0.2253], ["N", 0.1667, 0.6667, 0.2391], ["N", 0.3333, 1.0, 0.2391], ["N", 0.1667, 0.1667, 0.2391], ["N", 0.3333, 0.5, 0.2391], ["N", 0.5, 0.8333, 0.2391], ["N", 0.5, 0.3333, 0.2391], ["N", 0.6667, 0.6667, 0.2391], ["N", 0.8333, 1.0, 0.2391], ["N", 0.6667, 0.1667, 0.2391], ["N", 0.8333, 0.5, 0.2391], ["N", 0.0, 0.8333, 0.2391], ["N", 1.0, 0.3333, 0.2391], ["H", 0.3333, 1.0, 0.2613], ["H", 0.1667, 0.1667, 0.2613], ["H", 0.3333, 0.5, 0.2613], ["H", 0.5, 0.8333, 0.2613], ["H", 0.6667, 0.6667, 0.2613], ["H", 0.6667, 0.1667, 0.2613], ["H", 0.8333, 0.5, 0.2613], ["H", 0.0, 0.8333, 0.2613], ["H", 1.0, 0.3333, 0.2613], ["Zr", 0.538, 0.3126, 0.6765], ["N", 0.0946, 0.5712, 0.8382], ["O", 0.0702, 0.019, 0.8663], ["O", 0.334, 0.3971, 0.7868], ["Zr", 0.5877, 0.8684, 0.6804], ["O", 0.7751, 0.6143, 0.851], ["O", 0.6216, 0.7698, 0.8359], ["O", 0.8579, 0.7073, 0.9576], ["O", 0.9213, 0.8808, 0.827], ["O", 0.1461, 0.8588, 0.8314], ["O", 0.1752, 0.5359, 0.7113], ["Si", 0.8512, 0.8377, 0.6594], ["N", 0.6731, 0.3673, 0.8697], ["N", 0.3677, 0.6891, 0.9598], ["Zr", 0.0085, 0.6881, 0.9227], ["O", 0.9622, 0.9963, 0.6479], ["Si", 0.8032, 0.341, 0.7839], ["O", 0.4845, 0.9526, 0.6509], ["Si", 0.8669, 0.3638, 0.6604], ["O", 0.243, 0.5166, 0.9152], ["O", 0.6911, 0.8142, 0.6492], ["O", 0.8295, 0.0361, 0.7998], ["O", 0.6349, 0.2049, 0.7875], ["Si", 0.3116, 0.5247, 0.776], ["O", 0.6363, 0.7914, 0.7799], ["Si", 0.4774, 0.2781, 0.9416], ["O", 0.9965, 0.5116, 0.6475], ["O", 0.8798, 0.8473, 0.6937], ["O", 0.0345, 0.2101, 0.721], ["O", 0.7416, 0.1376, 0.9067], ["Si", 0.3454, 0.6011, 0.7143], ["O", 0.6896, 0.4879, 0.6927], ["Si", 0.6565, 0.9822, 0.8946], ["O", 0.8074, 0.3971, 0.817], ["Zr", 0.786, 0.8033, 0.8591], ["Si", 0.6173, 0.4819, 0.8609], ["O", 0.4107, 0.0168, 0.7599], ["O", 0.304, 0.9365, 0.6929], ["N", 0.8508, 0.4331, 0.7532], ["Si", 0.4636, 0.9411, 0.8417], ["O", 0.5996, 0.978, 0.8627], ["N", 0.3669, 0.6391, 0.8049], ["O", 0.3993, 0.5983, 0.7465], ["Si", 0.1648, 0.1727, 0.949], ["O", 0.1526, 0.0536, 0.7351], ["O", 0.3425, 0.2674, 0.693], ["Zr", 0.3246, 0.9605, 0.933], ["N", 0.4374, 0.0756, 0.8417], ["O", 0.51, 0.1706, 0.9222], ["N", 0.9077, 0.3382, 0.694], ["Si", 0.3184, 0.3738, 0.6717], ["O", 0.4924, 0.9699, 0.963], ["Si", 0.7857, 0.8102, 0.7233], ["O", 0.6323, 0.7732, 0.7123], ["O", 0.6585, 0.8464, 0.9599], ["Zr", 0.3503, 0.4442, 0.8953], ["O", 0.9007, 0.7885, 0.904], ["Zr", 0.5795, 0.2571, 0.8313], ["Zr", 0.8453, 0.8639, 0.9364], ["Si", 0.9706, 0.1877, 0.7974], ["O", 0.7555, 0.9086, 0.8956], ["O", 0.5098, 0.4014, 0.8328], ["O", 0.0363, 0.7047, 0.8755], ["O", 0.8238, 0.256, 0.9623], ["Zr", 0.27, 0.3087, 0.8251], ["O", 0.862, 0.7118, 0.6456], ["Si", 0.511, 0.8398, 0.9498], ["O", 0.2905, 0.4872, 0.8531], ["O", 0.8668, 0.2286, 0.6436], ["N", 0.4026, 0.1402, 0.6465], ["N", 0.6341, 0.3634, 0.9587], ["Si", 0.088, 0.9668, 0.8335], ["O", 0.0644, 0.2647, 0.8249], ["Si", 0.0344, 0.0903, 0.7432], ["O", 0.3002, 0.2627, 0.8699], ["Zr", 0.3414, 0.0744, 0.7252], ["O", 0.195, 0.107, 0.8166], ["O", 0.2931, 0.6481, 0.6479], ["O", 0.5273, 0.1983, 0.7102], ["O", 0.7947, 0.6889, 0.7403], ["O", 0.1811, 0.3143, 0.9627], ["Si", 0.7486, 0.9504, 0.7704], ["O", 0.5564, 0.5614, 0.8804], ["Si", 0.5362, 0.7773, 0.8072], ["O", 0.7599, 0.0334, 0.687], ["Si", 0.5445, 0.033, 0.7777], ["N", 0.5204, 0.9266, 0.8072], ["O", 0.2474, 0.0194, 0.9012], ["Si", 0.2241, 0.6221, 0.9371], ["N", 0.2171, 0.7514, 0.9181], ["Zr", 0.8385, 0.558, 0.7207], ["O", 0.3886, 0.7561, 0.7013], ["O", 0.3816, 0.5151, 0.6915], ["Si", 0.3515, 0.9814, 0.6588], ["Si", 0.2672, 0.6081, 0.8366], ["O", 0.894, 0.4843, 0.9071], ["O", 0.206, 0.8457, 0.6457], ["Si", 0.1972, 0.1191, 0.8875], ["Zr", 0.1827, 0.6828, 0.6779], ["O", 0.1594, 0.8614, 0.9604], ["O", 0.0688, 0.1711, 0.7738], ["N", 0.3281, 0.7771, 0.8518], ["N", 0.0088, 0.025, 0.9575], ["N", 0.8636, 0.9556, 0.7452], ["Zr", 0.0039, 0.3859, 0.7359], ["O", 0.0209, 0.659, 0.7014], ["O", 0.4406, 0.3834, 0.9244], ["N", 0.3168, 0.1612, 0.9585], ["O", 0.0735, 0.5562, 0.9563], ["N", 0.1604, 0.3079, 0.6552], ["Zr", 0.7407, 0.295, 0.9283], ["Zr", 0.8896, 0.505, 0.8593], ["O", 0.1517, 0.4689, 0.7673], ["O", 0.5211, 0.8789, 0.9155], ["O", 0.7148, 0.3414, 0.6485], ["O", 0.1575, 0.1946, 0.9135], ["Zr", 0.9625, 0.1843, 0.6784], ["Si", 0.1576, 0.7415, 0.8505], ["O", 0.6557, 0.0163, 0.757], ["O", 0.9041, 0.2715, 0.7802], ["O", 0.4531, 0.4234, 0.6483]]}, "structure_after_r2scan": {"lattice_angstrom": [[9.567, 5.524, 0.0], [-9.567, 5.524, 0.0], [0.0, 0.0, 46.117]], "sites_fractional": [["Ga", 0.0032, 0.503, 0.6074], ["Ga", 0.1665, 0.8325, 0.6053], ["Ga", 0.0019, 0.0036, 0.6082], ["Ga", 0.1659, 0.3328, 0.6132], ["Ga", 0.3266, 0.6625, 0.61], ["Ga", 0.3391, 0.163, 0.6104], ["Ga", 0.4936, 0.4916, 0.6089], ["Ga", 0.6666, 0.8284, 0.6072], ["Ga", 0.499, 0.9955, 0.6087], ["Ga", 0.6688, 0.3322, 0.6086], ["Ga", 0.8352, 0.6673, 0.6073], ["Ga", 0.8363, 0.1719, 0.6054], ["N", 0.1656, 0.666, 0.5932], ["N", 0.3361, 0.997, 0.5931], ["N", 0.1713, 0.1681, 0.5964], ["N", 0.3306, 0.498, 0.5957], ["N", 0.4995, 0.8288, 0.5957], ["N", 0.503, 0.3311, 0.5947], ["N", 0.6626, 0.6601, 0.5947], ["N", 0.8317, 0.0002, 0.5943], ["N", 0.6637, 0.1633, 0.5947], ["N", 0.8337, 0.5, 0.5943], ["N", 0.0012, 0.837, 0.5937], ["N", 0.0063, 0.3372, 0.5938], ["Ga", 0.1668, 0.6663, 0.5516], ["Ga", 0.3341, 0.0005, 0.5517], ["Ga", 0.1682, 0.1679, 0.5534], ["Ga", 0.3321, 0.4992, 0.5532], ["Ga", 0.4992, 0.8324, 0.5527], ["Ga", 0.5003, 0.3328, 0.5525], ["Ga", 0.6654, 0.6648, 0.5522], ["Ga", 0.8333, 0.9999, 0.5518], ["Ga", 0.6653, 0.1661, 0.5521], ["Ga", 0.8334, 0.4999, 0.5521], ["Ga", 0.0004, 0.8343, 0.5517], ["Ga", 0.0029, 0.335, 0.552], ["N", 0.0, 0.5, 0.5382], ["N", 0.1667, 0.8333, 0.5382], ["N", 0.0, 0.0, 0.5382], ["N", 0.1667, 0.3333, 0.5382], ["N", 0.3333, 0.6667, 0.5382], ["N", 0.3333, 0.1667, 0.5382], ["N", 0.5, 0.5, 0.5382], ["N", 0.6667, 0.8333, 0.5382], ["N", 0.5, 0.0, 0.5382], ["N", 0.6667, 0.3333, 0.5382], ["N", 0.8333, 0.6667, 0.5382], ["N", 0.8333, 0.1667, 0.5382], ["Ga", 0.0, 0.5, 0.4958], ["Ga", 0.1667, 0.8333, 0.4958], ["Ga", 0.0, 0.0, 0.4958], ["Ga", 0.1667, 0.3333, 0.4958], ["Ga", 0.3333, 0.6667, 0.4958], ["Ga", 0.3333, 0.1667, 0.4958], ["Ga", 0.5, 0.5, 0.4958], ["Ga", 0.6667, 0.8333, 0.4958], ["Ga", 0.5, 0.0, 0.4958], ["Ga", 0.6667, 0.3333, 0.4958], ["Ga", 0.8333, 0.6667, 0.4958], ["Ga", 0.8333, 0.1667, 0.4958], ["N", 0.1667, 0.6667, 0.4819], ["N", 0.3333, 1.0, 0.4819], ["N", 0.1667, 0.1667, 0.4819], ["N", 0.3333, 0.5, 0.4819], ["N", 0.5, 0.8333, 0.4819], ["N", 0.5, 0.3333, 0.4819], ["N", 0.6667, 0.6667, 0.4819], ["N", 0.8333, 1.0, 0.4819], ["N", 0.6667, 0.1667, 0.4819], ["N", 0.8333, 0.5, 0.4819], ["N", 0.0, 0.8333, 0.4819], ["N", 1.0, 0.3333, 0.4819], ["Ga", 0.1667, 0.6667, 0.4395], ["Ga", 0.3333, 1.0, 0.4395], ["Ga", 0.1667, 0.1667, 0.4395], ["Ga", 0.3333, 0.5, 0.4395], ["Ga", 0.5, 0.8333, 0.4395], ["Ga", 0.5, 0.3333, 0.4395], ["Ga", 0.6667, 0.6667, 0.4395], ["Ga", 0.8333, 1.0, 0.4395], ["Ga", 0.6667, 0.1667, 0.4395], ["Ga", 0.8333, 0.5, 0.4395], ["Ga", 0.0, 0.8333, 0.4395], ["Ga", 1.0, 0.3333, 0.4395], ["N", 0.0, 0.5, 0.4256], ["N", 0.1667, 0.8333, 0.4256], ["N", 0.0, 0.0, 0.4256], ["N", 0.1667, 0.3333, 0.4256], ["N", 0.3333, 0.6667, 0.4256], ["N", 0.3333, 0.1667, 0.4256], ["N", 0.5, 0.5, 0.4256], ["N", 0.6667, 0.8333, 0.4256], ["N", 0.5, 0.0, 0.4256], ["N", 0.6667, 0.3333, 0.4256], ["N", 0.8333, 0.6667, 0.4256], ["N", 0.8333, 0.1667, 0.4256], ["Ga", 0.0, 0.5, 0.3831], ["Ga", 0.1667, 0.8333, 0.3831], ["Ga", 0.0, 0.0, 0.3831], ["Ga", 0.1667, 0.3333, 0.3831], ["Ga", 0.3333, 0.6667, 0.3831], ["Ga", 0.3333, 0.1667, 0.3831], ["Ga", 0.5, 0.5, 0.3831], ["Ga", 0.6667, 0.8333, 0.3831], ["Ga", 0.5, 0.0, 0.3831], ["Ga", 0.6667, 0.3333, 0.3831], ["Ga", 0.8333, 0.6667, 0.3831], ["Ga", 0.8333, 0.1667, 0.3831], ["N", 0.1667, 0.6667, 0.3693], ["N", 0.3333, 1.0, 0.3693], ["N", 0.1667, 0.1667, 0.3693], ["N", 0.3333, 0.5, 0.3693], ["N", 0.5, 0.8333, 0.3693], ["N", 0.5, 0.3333, 0.3693], ["N", 0.6667, 0.6667, 0.3693], ["N", 0.8333, 1.0, 0.3693], ["N", 0.6667, 0.1667, 0.3693], ["N", 0.8333, 0.5, 0.3693], ["N", 0.0, 0.8333, 0.3693], ["N", 1.0, 0.3333, 0.3693], ["H", 0.3333, 1.0, 0.3471], ["H", 0.1667, 0.1667, 0.3471], ["H", 0.3333, 0.5, 0.3471], ["H", 0.5, 0.8333, 0.3471], ["H", 0.6667, 0.6667, 0.3471], ["H", 0.6667, 0.1667, 0.3471], ["H", 0.8333, 0.5, 0.3471], ["H", 0.0, 0.8333, 0.3471], ["H", 1.0, 0.3333, 0.3471], ["Ga", 0.0093, 0.5036, 0.996], ["Ga", 0.1617, 0.8351, 0.9994], ["Ga", 0.9975, 0.0007, 0.9997], ["Ga", 0.1656, 0.3291, 0.0011], ["Ga", 0.3345, 0.6684, 0.0003], ["Ga", 0.3275, 0.1626, 0.0], ["Ga", 0.4983, 0.4983, 0.006], ["Ga", 0.6675, 0.8378, 0.0025], ["Ga", 0.4986, 0.9999, 0.0028], ["Ga", 0.6637, 0.3357, 0.9967], ["Ga", 0.8367, 0.6678, 0.9981], ["Ga", 0.8318, 0.1802, 0.9976], ["N", 0.1683, 0.6703, 0.0134], ["N", 0.331, 0.9988, 0.0142], ["N", 0.164, 0.163, 0.0155], ["N", 0.3318, 0.5, 0.0143], ["N", 0.5007, 0.8331, 0.0155], ["N", 0.4955, 0.331, 0.0146], ["N", 0.668, 0.6676, 0.013], ["N", 0.8321, 0.0086, 0.0129], ["N", 0.6628, 0.17, 0.0139], ["N", 0.8379, 0.5008, 0.011], ["N", 0.9958, 0.8338, 0.0144], ["N", 0.0031, 0.3383, 0.0131], ["Ga", 0.1659, 0.6669, 0.0556], ["Ga", 0.3323, 0.9995, 0.0563], ["Ga", 0.1664, 0.1658, 0.0567], ["Ga", 0.3317, 0.4998, 0.057], ["Ga", 0.4996, 0.8332, 0.0572], ["Ga", 0.4996, 0.3311, 0.0567], ["Ga", 0.6688, 0.6678, 0.0567], ["Ga", 0.8345, 0.0031, 0.0557], ["Ga", 0.6669, 0.1677, 0.0559], ["Ga", 0.8348, 0.4999, 0.0545], ["Ga", 0.9998, 0.8337, 0.0561], ["Ga", 0.9999, 0.3345, 0.0555], ["N", 0.0, 0.5, 0.0702], ["N", 0.1667, 0.8333, 0.0702], ["N", 0.0, 0.0, 0.0702], ["N", 0.1667, 0.3333, 0.0702], ["N", 0.3333, 0.6667, 0.0702], ["N", 0.3333, 0.1667, 0.0702], ["N", 0.5, 0.5, 0.0702], ["N", 0.6667, 0.8333, 0.0702], ["N", 0.5, 0.0, 0.0702], ["N", 0.6667, 0.3333, 0.0702], ["N", 0.8333, 0.6667, 0.0702], ["N", 0.8333, 0.1667, 0.0702], ["Ga", 0.0, 0.5, 0.1126], ["Ga", 0.1667, 0.8333, 0.1126], ["Ga", 0.0, 0.0, 0.1126], ["Ga", 0.1667, 0.3333, 0.1126], ["Ga", 0.3333, 0.6667, 0.1126], ["Ga", 0.3333, 0.1667, 0.1126], ["Ga", 0.5, 0.5, 0.1126], ["Ga", 0.6667, 0.8333, 0.1126], ["Ga", 0.5, 0.0, 0.1126], ["Ga", 0.6667, 0.3333, 0.1126], ["Ga", 0.8333, 0.6667, 0.1126], ["Ga", 0.8333, 0.1667, 0.1126], ["N", 0.1667, 0.6667, 0.1265], ["N", 0.3333, 1.0, 0.1265], ["N", 0.1667, 0.1667, 0.1265], ["N", 0.3333, 0.5, 0.1265], ["N", 0.5, 0.8333, 0.1265], ["N", 0.5, 0.3333, 0.1265], ["N", 0.6667, 0.6667, 0.1265], ["N", 0.8333, 1.0, 0.1265], ["N", 0.6667, 0.1667, 0.1265], ["N", 0.8333, 0.5, 0.1265], ["N", 0.0, 0.8333, 0.1265], ["N", 1.0, 0.3333, 0.1265], ["Ga", 0.1667, 0.6667, 0.169], ["Ga", 0.3333, 1.0, 0.169], ["Ga", 0.1667, 0.1667, 0.169], ["Ga", 0.3333, 0.5, 0.169], ["Ga", 0.5, 0.8333, 0.169], ["Ga", 0.5, 0.3333, 0.169], ["Ga", 0.6667, 0.6667, 0.169], ["Ga", 0.8333, 1.0, 0.169], ["Ga", 0.6667, 0.1667, 0.169], ["Ga", 0.8333, 0.5, 0.169], ["Ga", 0.0, 0.8333, 0.169], ["Ga", 1.0, 0.3333, 0.169], ["N", 0.0, 0.5, 0.1828], ["N", 0.1667, 0.8333, 0.1828], ["N", 0.0, 0.0, 0.1828], ["N", 0.1667, 0.3333, 0.1828], ["N", 0.3333, 0.6667, 0.1828], ["N", 0.3333, 0.1667, 0.1828], ["N", 0.5, 0.5, 0.1828], ["N", 0.6667, 0.8333, 0.1828], ["N", 0.5, 0.0, 0.1828], ["N", 0.6667, 0.3333, 0.1828], ["N", 0.8333, 0.6667, 0.1828], ["N", 0.8333, 0.1667, 0.1828], ["Ga", 0.0, 0.5, 0.2253], ["Ga", 0.1667, 0.8333, 0.2253], ["Ga", 0.0, 0.0, 0.2253], ["Ga", 0.1667, 0.3333, 0.2253], ["Ga", 0.3333, 0.6667, 0.2253], ["Ga", 0.3333, 0.1667, 0.2253], ["Ga", 0.5, 0.5, 0.2253], ["Ga", 0.6667, 0.8333, 0.2253], ["Ga", 0.5, 0.0, 0.2253], ["Ga", 0.6667, 0.3333, 0.2253], ["Ga", 0.8333, 0.6667, 0.2253], ["Ga", 0.8333, 0.1667, 0.2253], ["N", 0.1667, 0.6667, 0.2391], ["N", 0.3333, 1.0, 0.2391], ["N", 0.1667, 0.1667, 0.2391], ["N", 0.3333, 0.5, 0.2391], ["N", 0.5, 0.8333, 0.2391], ["N", 0.5, 0.3333, 0.2391], ["N", 0.6667, 0.6667, 0.2391], ["N", 0.8333, 1.0, 0.2391], ["N", 0.6667, 0.1667, 0.2391], ["N", 0.8333, 0.5, 0.2391], ["N", 0.0, 0.8333, 0.2391], ["N", 1.0, 0.3333, 0.2391], ["H", 0.3333, 1.0, 0.2613], ["H", 0.1667, 0.1667, 0.2613], ["H", 0.3333, 0.5, 0.2613], ["H", 0.5, 0.8333, 0.2613], ["H", 0.6667, 0.6667, 0.2613], ["H", 0.6667, 0.1667, 0.2613], ["H", 0.8333, 0.5, 0.2613], ["H", 0.0, 0.8333, 0.2613], ["H", 1.0, 0.3333, 0.2613], ["Zr", 0.5143, 0.3065, 0.6786], ["N", 0.0914, 0.5625, 0.8394], ["O", 0.0535, 0.003, 0.8653], ["O", 0.3309, 0.39, 0.7871], ["Zr", 0.5771, 0.866, 0.6806], ["O", 0.7702, 0.6078, 0.8529], ["O", 0.6231, 0.7609, 0.8365], ["O", 0.8485, 0.6988, 0.9583], ["O", 0.9202, 0.8648, 0.8244], ["O", 0.1477, 0.8515, 0.8325], ["O", 0.1729, 0.5336, 0.7115], ["Si", 0.8427, 0.838, 0.6594], ["N", 0.6707, 0.361, 0.8714], ["N", 0.3659, 0.679, 0.9598], ["Zr", 0.0072, 0.6829, 0.9236], ["O", 0.9558, 0.9969, 0.648], ["Si", 0.7985, 0.3323, 0.7854], ["O", 0.4747, 0.9558, 0.6508], ["Si", 0.8571, 0.3647, 0.6612], ["O", 0.2353, 0.5072, 0.9151], ["O", 0.6832, 0.8136, 0.649], ["O", 0.8285, 0.0283, 0.8008], ["O", 0.6293, 0.1952, 0.7888], ["Si", 0.3094, 0.5179, 0.7762], ["O", 0.6339, 0.7838, 0.7804], ["Si", 0.467, 0.2661, 0.9412], ["O", 0.9878, 0.513, 0.648], ["O", 0.8708, 0.8441, 0.6937], ["O", 0.0271, 0.2065, 0.7208], ["O", 0.7363, 0.128, 0.9076], ["Si", 0.3442, 0.6067, 0.7149], ["O", 0.6791, 0.4697, 0.6956], ["Si", 0.6555, 0.9728, 0.8952], ["O", 0.8034, 0.3872, 0.8186], ["Zr", 0.7937, 0.8029, 0.8583], ["Si", 0.6132, 0.4747, 0.8627], ["O", 0.402, 0.9959, 0.7629], ["O", 0.2853, 0.9198, 0.6923], ["N", 0.8464, 0.427, 0.7547], ["Si", 0.4626, 0.9324, 0.8431], ["O", 0.6003, 0.9688, 0.8633], ["N", 0.3649, 0.6324, 0.8051], ["O", 0.3958, 0.5895, 0.7463], ["Si", 0.1547, 0.1623, 0.949], ["O", 0.1447, 0.0464, 0.7341], ["O", 0.3374, 0.2952, 0.6933], ["Zr", 0.3171, 0.9534, 0.9325], ["N", 0.4368, 0.0675, 0.8438], ["O", 0.4997, 0.1585, 0.9219], ["N", 0.901, 0.3361, 0.6944], ["Si", 0.3175, 0.3954, 0.6703], ["O", 0.4844, 0.9603, 0.9627], ["Si", 0.7774, 0.808, 0.7234], ["O", 0.6251, 0.7752, 0.7124], ["O", 0.6555, 0.843, 0.9606], ["Zr", 0.3408, 0.4333, 0.8949], ["O", 0.9025, 0.7841, 0.9053], ["Zr", 0.5758, 0.2485, 0.8329], ["Zr", 0.8404, 0.8559, 0.9368], ["Si", 0.9681, 0.1806, 0.7977], ["O", 0.7571, 0.9028, 0.8958], ["O", 0.504, 0.3915, 0.8349], ["O", 0.0337, 0.6979, 0.8763], ["O", 0.8214, 0.2532, 0.9622], ["Zr", 0.2668, 0.2998, 0.8252], ["O", 0.8539, 0.7121, 0.6456], ["Si", 0.5065, 0.8317, 0.9499], ["O", 0.2866, 0.4771, 0.8527], ["O", 0.8599, 0.2317, 0.6438], ["N", 0.3825, 0.1378, 0.6484], ["N", 0.6239, 0.3513, 0.9583], ["Si", 0.0847, 0.955, 0.8326], ["O", 0.0616, 0.2546, 0.8253], ["Si", 0.0284, 0.0868, 0.7428], ["O", 0.2834, 0.247, 0.8702], ["Zr", 0.3212, 0.0381, 0.7286], ["O", 0.1928, 0.0971, 0.8165], ["O", 0.2913, 0.6589, 0.6485], ["O", 0.4896, 0.1785, 0.7116], ["O", 0.7814, 0.684, 0.7404], ["O", 0.1744, 0.3058, 0.9625], ["Si", 0.7455, 0.9437, 0.7714], ["O", 0.5469, 0.549, 0.8819], ["Si", 0.5355, 0.7681, 0.8082], ["O", 0.7519, 0.0309, 0.6855], ["Si", 0.5419, 0.0225, 0.7798], ["N", 0.5211, 0.9178, 0.8088], ["O", 0.229, 0.0047, 0.9014], ["Si", 0.2222, 0.6154, 0.9371], ["N", 0.2178, 0.7459, 0.9182], ["Zr", 0.8292, 0.5526, 0.723], ["O", 0.3822, 0.7636, 0.7043], ["O", 0.3888, 0.5437, 0.6882], ["Si", 0.3371, 0.9775, 0.6588], ["Si", 0.2636, 0.5996, 0.8368], ["O", 0.8906, 0.4783, 0.9083], ["O", 0.1928, 0.8433, 0.6452], ["Si", 0.1783, 0.1035, 0.8875], ["Zr", 0.1746, 0.6836, 0.679], ["O", 0.1487, 0.849, 0.96], ["O", 0.0659, 0.1659, 0.7735], ["N", 0.3266, 0.7677, 0.8525], ["N", 0.0005, 0.0172, 0.9587], ["N", 0.8587, 0.9522, 0.7454], ["Zr", 0.0011, 0.385, 0.7366], ["O", 0.0128, 0.6525, 0.7035], ["O", 0.4261, 0.368, 0.9241], ["N", 0.3069, 0.1499, 0.9584], ["O", 0.0719, 0.5516, 0.9566], ["N", 0.1566, 0.3199, 0.6545], ["Zr", 0.735, 0.2876, 0.9282], ["Zr", 0.888, 0.4983, 0.8608], ["O", 0.1489, 0.4631, 0.7677], ["O", 0.5203, 0.867, 0.9156], ["O", 0.7037, 0.3412, 0.6494], ["O", 0.1375, 0.1765, 0.9136], ["Zr", 0.9572, 0.1867, 0.6781], ["Si", 0.1563, 0.7326, 0.8517], ["O", 0.6522, 0.0096, 0.7583], ["O", 0.8999, 0.2641, 0.781], ["O", 0.4515, 0.4316, 0.6475]]}, "definitions": "The barrier for holes is the channel's valence edge less the insulator's, and that for electrons is the insulator's conduction edge less the channel's. By our own rule, the glass's valence edge passes over one filled level for every 20 anions, which in oxides usually puts it 0.2 to 0.7 eV under the highest, and with nitrogen can put it further. Its conduction edge passes over up to as many empty levels that are spread over fewer than ten atoms.", "run_times": ["r²SCAN and HSE06 on the channel's crystal (4 atoms): 11 s on 16 vCPUs (Intel Xeon).", "melt, quench and vibrations of the glass with PET-MAD, 6 runs (113 atoms): 2,945 to 4,755 s each on 4 vCPUs (AMD EPYC).", "r²SCAN relaxation of the glass in the DFT code, 6 runs (113 atoms): 124 to 334 s each on 16 vCPUs (AMD EPYC, Intel Xeon).", "levels of the glass in the DFT code, once with HSE06 and twice with dielectric-dependent PBE0, 6 runs (113 atoms): 223 to 421 s each on 16 vCPUs (AMD EPYC, Intel Xeon).", "melt and quench of the insulator on the channel with PET-MAD, 10 runs (289 atoms): 1,328 to 1,519 s each on 16 vCPUs (AMD EPYC).", "r²SCAN relaxation of the stack in the DFT code, 10 runs (379 atoms): 303 to 977 s each on 16 vCPUs (AMD EPYC, Intel Xeon)."]}